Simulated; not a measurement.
{"property": "hyperfine couplings of a paramagnetic defect, as ESR and ENDOR would see them", "host": "polar orthorhombic HfO₂", "formula": "HfO2", "defect": "Y on a site of Hf next to Y on a site of Hf", "symbol": "Y_Hf–Y_Hf", "charge": -1, "spin_S": "1/2", "method": "Every coupling is calculated by DFT, and not measured, in the plane-wave PAW program VASP 6.6.1 (a patched build), with the tensors as in Szász, Hornos, Marsman and Gali (Phys. Rev. B 88, 075202). Each is under its method's name: the screened hybrid HSE06; DD-PBE0, an unscreened hybrid with a share of 1/ε∞ = 0.212 of exact exchange (with ε∞ from r²SCAN in our DFT code); the meta-GGA r²SCAN; or the GGA PBEsol. With less exact exchange a trapped carrier tends to spread further. The cell has 144 sites, on r²SCAN's lattice from our DFT code, with the Γ point alone, a cutoff of 400 eV and the PAW files Hf_sv, O and Y_sv. The starting structure and the spin came from an earlier search over sites, shapes and spins, in r²SCAN and HSE06 in our DFT code. HSE06 relaxed it at that spin, aiming at forces under 0.05 eV/Å. Each method was then made self-consistent at that one structure and spin, from HSE06's orbitals. The contact term includes VASP's perturbative term for the core's polarisation at O, which VASP finds with a GGA's potential in every method. It leaves out the frozen core's polarisation at Hf and Y. No quadrupole coupling is given for Hf, as the field gradient there depends too much on the PAW file or on spin–orbit coupling. The calculation is scalar-relativistic, with no spin–orbit coupling, and so has no g shift and no orbital term. It has no vibrations either. Nuclear spins, moments and abundances are from EasySpin's table, after Stone (IAEA INDC(NDS)-0658 and 0650).", "lab_check": "For nuclei other than transition-metal guests' own, the method passed its check against 73 measured couplings of 45 centres: HSE06's median error in a coupling's size was 7%, with 65 within 30%. DD-PBE0's was 7%, r²SCAN's 10% and PBEsol's 19%. HSE06's median error in 16 measured quadrupole couplings' sizes was 8%, and 58 of 71 centres had the point group of their source's model. Signs weren't checked, and many of the measured values were read from abstracts or from others' tables. Another 8 measured centres have no finished calculation.", "known_error": "In tests in HSE06 on a few centres, the largest coupling of the atom with the most spin changed by up to 7% in a cell twice as large (5 centres, in SiC, AlN, Si₃N₄ and HfO₂), by up to 3% with a higher cutoff and finer grids (9 centres), and by under 1% when relaxed further (10). In the first two of those tests, weaker couplings changed by up to 11% and 6%. All of those were at the Γ point. For five more centres in smaller cells of InGaZnO₄, In₂O₃ and ZnO, three of them at a mean-value point, the higher cutoff and finer grids changed none by over 4%. In narrower gaps the spin reaches further, and the errors are larger: for Se⁺ in Si, in PBEsol, 512 sites on a mesh changed the nearest Si's coupling by about 20%, and a weaker one by over a factor of two. Each PAW file was tested on a few small radicals or free ions, against all-electron X2C in PySCF in the same functional, with the coupling's operator by our own code. Each isotope below has VASP's error in a for the worst test with s-like spin, and for the worst with pure p or d spin, whose a comes from polarisation alone, where there was such a test. Those errors are percentages of the all-electron HSE06 value, and a positive one lies on the side away from zero. With p or d spin, much of r²SCAN's and PBEsol's difference from HSE06 in a is this error in the core's treatment, so b and the atoms' spins compare the functionals more fairly. The field gradients weren't tested in that way. Quadrupole couplings of B, Zn, Ga, Ge and In may be somewhat off. Searching 61 defects again, with three times the random moves, found a lower state at 7 of their 183 stable charges (4%).", "definitions": "Couplings are for H = S·A·I, with the state's whole spin S, and include the sign of the isotope's magnetic moment. The isotropic part a is the contact term. The axial part b is half of the dipolar principal value of largest size, so an axial tensor has a + 2b along its axis and a − b across it. At g = 2, 28.0 MHz splits a line by 1 mT. Vzz is the electric field gradient's principal value of largest size, and η is |Vxx − Vyy|/|Vzz|. In the methods other than HSE06, b and Vzz are from the principal values whose axes lie nearest to HSE06's. An atom's spin is the net spin, in electrons, of all the space that is nearer to it than to any other atom, so a vacancy's is shared among its neighbours. The parts by angular momentum are those within its PAW sphere, which misses much of a diffuse orbital and can take in some of a neighbour's. Places are in Å from the defect's middle. They and the axes are in the Cartesian frame of the primitive cell below. A small v is a vacancy.", "notes": ["In the search this charge was never the lowest, at any Fermi level in the gap, so it would be seen only out of equilibrium, as after light or irradiation.", "In the search for starts this host's cell held electrons even around isovalent Zr, so a weakly held electron may be partly the host's own."], "structure_in_HSE06": {"in_words": "One Y lies on a 7-fold site of Hf, with 7 O at 2.19 to 2.33 Å. One Y lies on a 7-fold site of Hf, with 8 O at 2.15 to 3.02 Å. Those two atoms are 3.86 Å apart.", "atoms_as_element_x_y_z_spin": ["Y -1.43 0.01 1.29 0.00", "Y 1.43 -0.01 -1.29 0.00", "O 0.55 1.78 -2.10 0.00", "O 0.11 -1.14 0.03 0.00", "O -0.39 1.71 0.40 0.05", "O -0.01 -1.07 2.62 0.00", "O -3.27 1.04 0.49 0.00", "O 3.28 1.03 -2.07 0.01", "O 2.60 -1.47 -2.57 0.00", "O -2.06 1.01 3.24 0.00", "O -2.62 -1.46 -0.04 0.00", "O -0.18 -1.08 -2.57 0.00", "O -2.74 -1.42 2.59 0.00", "O 2.77 -1.39 0.07 0.00", "O 2.20 1.13 0.65 0.67", "O 4.51 1.63 0.54 0.25"]}, "spin_on_all_atoms_by_element": {"HSE06": {"Hf": -0.04, "O": 1.04, "Y": 0.0}, "DD-PBE0": {"Hf": -0.03, "O": 1.04, "Y": 0.0}, "r²SCAN": {"Hf": -0.04, "O": 1.04, "Y": 0.0}, "PBEsol": {"Hf": -0.03, "O": 1.03, "Y": 0.0}}, "isotopes": {"⁸⁹Y": {"I": "1/2", "γ/2π_MHz/T": -2.095, "natural_abundance_percent": 100.0, "tests_on_radicals": {"with pure d spin": "none", "with s-like spin": {"all_electron_a_in_HSE06_MHz": -782, "VASP's_error_percent": {"HSE06": 3, "r²SCAN": 4, "PBEsol": 3}}, "VASP's_error_in_b_in_HSE06_percent": 8}}, "¹⁷O": {"I": "5/2", "γ/2π_MHz/T": -5.774, "Q_barn": -0.0256, "natural_abundance_percent": 0.038, "tests_on_radicals": {"with s-like spin": {"all_electron_a_in_HSE06_MHz": -275, "VASP's_error_percent": {"HSE06": 3, "r²SCAN": 15, "PBEsol": 6}}, "with pure p spin": {"all_electron_a_in_HSE06_MHz": -58.8, "VASP's_error_percent": {"HSE06": 5, "r²SCAN": 69, "PBEsol": 19}}, "VASP's_error_in_b_in_HSE06_percent": 2}}, "¹⁷⁷Hf": {"I": "7/2", "γ/2π_MHz/T": 1.728, "Q_barn": 3.37, "natural_abundance_percent": 18.6, "tests_on_radicals": {"with pure d spin": "none", "with s-like spin": {"all_electron_a_in_HSE06_MHz": 511, "VASP's_error_percent": {"HSE06": 10, "r²SCAN": 10, "PBEsol": 12}}, "VASP's_error_in_b_in_HSE06_percent": -7}}}, "about_the_shells": "No symmetry was imposed on the runs. The approximate point group has those of the crystal's operations that keep the nearby atoms within 0.07 Å (0.2 Å in a flexible network, if its bonds match), and the main spins and their couplings within 15%, in HSE06 or on a mesh if one was run. Spins and tensors are averaged over it, since the supercell and its k-point often have less symmetry than the defect. Where they split like nuclei by more than that, the group found is too low. A shell is the nuclei of one element that lie about as far from the defect's middle and whose principal values match within about 5% of the largest, by symmetry or by chance. Its values are their mean, and its place, neighbours and axis are those of one of them. Only the defect's own atoms, those with the most spin and the most strongly coupled are given, and none that lies nearly as close to the defect's image in the next cell. The values are for one frozen structure, whose spin can be gathered on fewer atoms than ESR finds. A real centre that hops or tunnels between like distortions shows their average, and one on another of the host's sites may differ.", "approximate_point_group": "C1", "shells": [{"nucleus": "⁸⁹Y", "count": 1, "role": "the defect's own", "place_Å": "1.43 -0.01 -1.29", "from_the_nearest_atom_with_the_most_spin_Å": 2.38, "neighbours": "8 O at 2.15 to 3.02 Å", "spin_on_each_atom": {"HSE06": -0.002, "DD-PBE0": -0.002, "r²SCAN": -0.003, "PBEsol": -0.002}, "spin_in_its_sphere_in_HSE06": {"d": -0.004}, "isotropic_a_MHz": {"HSE06": 1.31, "DD-PBE0": 1.19, "r²SCAN": 1.19, "PBEsol": 0.9}, "axial_b_MHz": {"HSE06": -0.54, "DD-PBE0": -0.55, "r²SCAN": -0.56, "PBEsol": -0.56}, "principal_values_in_HSE06_MHz": [1.91, 1.8, 0.22], "axis_of_b_in_HSE06": "0.19 0.49 0.85"}, {"nucleus": "⁸⁹Y", "count": 1, "role": "the defect's own", "place_Å": "-1.43 0.01 1.29", "from_the_nearest_atom_with_the_most_spin_Å": 3.86, "neighbours": "7 O at 2.19 to 2.33 Å", "spin_on_each_atom": {"HSE06": -0.001, "DD-PBE0": -0.001, "r²SCAN": -0.001, "PBEsol": -0.001}, "spin_in_its_sphere_in_HSE06": {"d": -0.001}, "isotropic_a_MHz": {"HSE06": 0.47, "DD-PBE0": 0.49, "r²SCAN": 0.72, "PBEsol": 0.83}, "axial_b_MHz": {"HSE06": -0.04, "DD-PBE0": -0.04, "r²SCAN": -0.03, "PBEsol": -0.03}, "principal_values_in_HSE06_MHz": [0.53, 0.5, 0.38]}, {"nucleus": "¹⁷O", "count": 1, "role": "the one with the most spin in HSE06", "place_Å": "2.20 1.13 0.65", "neighbours": "2 Hf at 2.12 to 2.15 Å, 1 O at 2.37 Å and 1 Y at 2.38 Å", "spin_on_each_atom": {"HSE06": 0.671, "DD-PBE0": 0.649, "r²SCAN": 0.577, "PBEsol": 0.469}, "spin_in_its_sphere_in_HSE06": {"s": 0.011, "p": 0.558}, "isotropic_a_MHz": {"HSE06": -49.6, "DD-PBE0": -45.2, "r²SCAN": -77.5, "PBEsol": -24.3}, "core's_part_of_a_in_HSE06_MHz": 89.0, "axial_b_MHz": {"HSE06": -104, "DD-PBE0": -101, "r²SCAN": -90.4, "PBEsol": -71.2}, "principal_values_in_HSE06_MHz": [-258, 55.2, 53.9], "axis_of_b_in_HSE06": "0.85 0.50 -0.19", "quadrupole_coupling_eQVzz/h_MHz": {"HSE06": -11.5, "DD-PBE0": -11.0, "r²SCAN": -9.52, "PBEsol": -7.12}, "η_in_HSE06": 0.14}, {"nucleus": "¹⁷O", "count": 1, "place_Å": "4.51 1.63 0.54", "from_the_nearest_atom_with_the_most_spin_Å": 2.37, "neighbours": "3 Hf at 2.05 to 2.28 Å", "spin_on_each_atom": {"HSE06": 0.251, "DD-PBE0": 0.261, "r²SCAN": 0.269, "PBEsol": 0.264}, "spin_in_its_sphere_in_HSE06": {"s": 0.006, "p": 0.22}, "isotropic_a_MHz": {"HSE06": -36.8, "DD-PBE0": -34.3, "r²SCAN": -46.8, "PBEsol": -21.6}, "core's_part_of_a_in_HSE06_MHz": 35.7, "axial_b_MHz": {"HSE06": -41.7, "DD-PBE0": -43.0, "r²SCAN": -43.8, "PBEsol": -40.9}, "principal_values_in_HSE06_MHz": [-120, 5.28, 4.5], "axis_of_b_in_HSE06": "0.99 -0.08 -0.12", "quadrupole_coupling_eQVzz/h_MHz": {"HSE06": -4.06, "DD-PBE0": -4.19, "r²SCAN": -4.1, "PBEsol": -3.79}, "η_in_HSE06": 0.52}, {"nucleus": "¹⁷O", "count": 1, "place_Å": "-0.39 1.71 0.40", "from_the_nearest_atom_with_the_most_spin_Å": 2.67, "neighbours": "2 Hf at 2.05 to 2.09 Å and 2 Y at 2.19 to 3.02 Å", "spin_on_each_atom": {"HSE06": 0.052, "DD-PBE0": 0.056, "r²SCAN": 0.073, "PBEsol": 0.086}, "spin_in_its_sphere_in_HSE06": {"s": 0.002, "p": 0.047}, "isotropic_a_MHz": {"HSE06": -9.08, "DD-PBE0": -8.69, "r²SCAN": -13.1, "PBEsol": -7.08}, "core's_part_of_a_in_HSE06_MHz": 7.67, "axial_b_MHz": {"HSE06": -9.19, "DD-PBE0": -9.71, "r²SCAN": -12.2, "PBEsol": -13.4}, "principal_values_in_HSE06_MHz": [-27.5, 0.27, -0.04], "axis_of_b_in_HSE06": "0.86 -0.50 -0.09", "quadrupole_coupling_eQVzz/h_MHz": {"HSE06": 1.51, "DD-PBE0": 1.55, "r²SCAN": 1.77, "PBEsol": 1.78}, "η_in_HSE06": 0.49}, {"nucleus": "¹⁷⁷Hf", "count": 1, "place_Å": "3.82 -0.12 1.34", "from_the_nearest_atom_with_the_most_spin_Å": 2.15, "neighbours": "7 O at 2.05 to 2.21 Å", "spin_on_each_atom": {"HSE06": -0.018, "DD-PBE0": -0.017, "r²SCAN": -0.016, "PBEsol": -0.011}, "spin_in_its_sphere_in_HSE06": {"s": -0.001, "p": -0.001, "d": -0.018}, "isotropic_a_MHz": {"HSE06": -20.8, "DD-PBE0": -20.0, "r²SCAN": -19.3, "PBEsol": -15.2}, "axial_b_MHz": {"HSE06": 0.68, "DD-PBE0": 0.65, "r²SCAN": 0.57, "PBEsol": 0.43}, "principal_values_in_HSE06_MHz": [-22.1, -20.9, -19.4]}, {"nucleus": "¹⁷⁷Hf", "count": 1, "place_Å": "1.09 2.82 1.28", "from_the_nearest_atom_with_the_most_spin_Å": 2.12, "neighbours": "7 O at 2.05 to 2.21 Å", "spin_on_each_atom": {"HSE06": -0.011, "DD-PBE0": -0.011, "r²SCAN": -0.012, "PBEsol": -0.009}, "spin_in_its_sphere_in_HSE06": {"s": -0.001, "p": -0.001, "d": -0.011}, "isotropic_a_MHz": {"HSE06": -18.7, "DD-PBE0": -17.9, "r²SCAN": -18.0, "PBEsol": -14.0}, "axial_b_MHz": {"HSE06": -0.67, "DD-PBE0": -0.63, "r²SCAN": -0.59, "PBEsol": -0.43}, "principal_values_in_HSE06_MHz": [-20.1, -18.2, -17.9], "axis_of_b_in_HSE06": "-0.63 0.72 0.31"}, {"nucleus": "¹⁷⁷Hf", "count": 1, "place_Å": "6.38 2.69 1.30", "from_the_nearest_atom_with_the_most_spin_Å": 4.51, "neighbours": "7 O at 2.03 to 2.28 Å", "spin_on_each_atom": {"HSE06": 0.002, "DD-PBE0": 0.002, "r²SCAN": 0.0, "PBEsol": 0.001}, "spin_in_its_sphere_in_HSE06": {"p": 0.001, "d": -0.001}, "isotropic_a_MHz": {"HSE06": 2.55, "DD-PBE0": 2.37, "r²SCAN": 1.47, "PBEsol": 0.79}, "axial_b_MHz": {"HSE06": 2.18, "DD-PBE0": 2.25, "r²SCAN": 2.21, "PBEsol": 2.18}, "principal_values_in_HSE06_MHz": [6.91, 0.45, 0.28], "axis_of_b_in_HSE06": "0.79 0.43 0.43"}], "agreement_between_methods": {"about": "Each is against HSE06. The overlap is 1 − Σ|s − s′|/Σ(|s| + |s′|) over all atoms, and is 1 where their spins are the same. The counts and the mean are over the shells above that have a principal value of 5 MHz or more in HSE06, and the mean is of the changes' sizes, in the principal value whose axis lies nearest to that of HSE06's largest. DD-PBE0 has nearly HSE06's share of exact exchange in this host, so their agreement is little test.", "DD-PBE0": {"overlap_of_the_atoms'_spins": 0.98, "shells_with_the_same_sign_of_a": "6 of 6", "same_strongest_shell": true, "mean_change_in_the_largest_principal_value_percent": 3}, "r²SCAN": {"overlap_of_the_atoms'_spins": 0.91, "shells_with_the_same_sign_of_a": "6 of 6", "same_strongest_shell": true, "mean_change_in_the_largest_principal_value_percent": 13}, "PBEsol": {"overlap_of_the_atoms'_spins": 0.81, "shells_with_the_same_sign_of_a": "6 of 6", "same_strongest_shell": true, "mean_change_in_the_largest_principal_value_percent": 25}}, "host_crystal": {"space_group": "Pca2_1", "primitive_cell_Å": ["0.0000 5.0301 0.0000", "0.0000 0.0000 5.0588", "5.2461 0.0000 0.0000"], "supercell_matrix": [[-2, 1, -1], [1, -2, -1], [-1, -2, 1]], "nearest_image_Å": 12.4}, "run_times": ["a rough start in PBEsol or PBEsol+U, an HSE06 relaxation, and the couplings in HSE06 and then in the three other methods, in VASP (144 atoms): 6,586 s on 16 vCPUs (AMD EPYC)."]}